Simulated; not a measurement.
{"formula": "C6H7N3O", "space_group": "C2/c", "property": "band gap", "method": {"name": "HSE06, without phonons or spin–orbit coupling, but for the values that name the coupling", "program": "dft", "known_error": "In our tests on crystals of molecules or rare-gas atoms, HSE06's gap was 2 to 4.6 eV narrower than our G₀W₀'s and 3.8 narrower than one measured band gap, though 0.3 above one edge of absorption."}, "notes": ["HSE06's band edges were sought on its k-mesh, at points where the ground state's bands lie at or near their edges, and where its own levels pointed to a narrower gap. So a place that symmetry doesn't fix is usually taken from those bands, and is only rough.", "Coordinates of k are in the reciprocal axes of the conventional cell."], "structure": {"cell": {"a": 18.933, "b": 3.674, "c": 17.704, "beta": 107.37}, "sites": [["C", "8f", 0.0578, 0.1358, 0.4098], ["C", "8f", 0.1167, -0.0016, 0.3766], ["C", "8f", 0.1528, 0.265, 0.7772], ["C", "8f", 0.1891, 0.0167, 0.4254], ["C", "8f", 0.2271, 0.2516, 0.8218], ["C", "8f", 0.2458, 0.1051, 0.8973], ["H", "8f", 0.0244, -0.008, 0.1914], ["H", "8f", 0.0484, 0.413, 0.0678], ["H", "8f", 0.0871, 0.0207, 0.0788], ["H", "8f", 0.1363, 0.3838, 0.7182], ["H", "8f", 0.1987, 0.1275, 0.484], ["H", "8f", 0.1968, 0.4136, 0.0668], ["H", "8f", 0.2305, 0.1466, 0.2022], ["O", "8f", 0.0743, 0.2879, 0.4754], ["N", "8f", 0.0121, 0.0829, 0.1345], ["N", "8f", 0.0712, 0.2221, 0.1101], ["N", "8f", 0.0981, 0.1386, 0.8032]], "relaxed_in": "r²SCAN+rVV10", "starting_structure": "a measured one from the Crystallography Open Database"}, "values": {"band_gap_eV": 4.11, "gap_type": "direct", "valence_top_at": "near k = (0, 0.5, 0)", "conduction_bottom_at": "near k = (0, 0.5, 0)", "least_direct_gap_eV": 4.11, "band_gap_with_spin_orbit_eV": 4.11}, "ground_state": {"method": "r²SCAN+rVV10", "program": "dft", "energy_above_hull_meV_per_atom": 228, "band_gap_eV": 3.07, "magnetic_order": "none"}, "notes_on_the_results": {"notes": ["The valence bands are as high at the zone-boundary point k = (0.5, 0.5, 0), to within 0.01 eV.", "The conduction bands are as low at the zone-boundary point k = (1, 0, 0), to within 0.01 eV.", "Spin–orbit coupling doesn't change the gap in r²SCAN on this structure, and so is taken not to change HSE06's.", "The remaining notes are on the crystal's structure and ground state.", "Its volume ends 9% smaller than in the measured structure from which it began. The calculation leaves out thermal and zero-point expansion."]}, "run_times": {"this_property": ["HSE06 single point with band energies (68 atoms, 12 k-points, bands at 6 k-points): 54 s on 16 vCPUs (Intel Xeon).", "r²SCAN single point, 2 runs (68 atoms): 9 s (24 k-points) and 16 s (80 k-points) on 16 vCPUs (Intel Xeon).", "r²SCAN single point with band energies, 2 runs (68 atoms, 24 k-points): 26 s (bands at 43 k-points) and 29 s (bands at 35 k-points) on 16 vCPUs (Intel Xeon).", "r²SCAN+SOC single point with band energies (68 atoms, 24 k-points, with a search for the band edges over many further k-points): 72 s on 16 vCPUs (Intel Xeon).", "Together these used 55 vCPU-minutes.", "Of these, the runs added for a study of the band edges with spin–orbit coupling (methods run: r²SCAN, r²SCAN+SOC) used 41 vCPU-minutes.", "A calculation may also rest on runs that weren't added for it."]}}